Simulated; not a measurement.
{"formula": "CsCoCl3", "space_group": "P6_3/mmc", "property": "magnetic ordering temperature, exchange couplings and magnons", "method": {"name": "r²SCAN+U+rVV10 (U = 2.3 eV on Co) fit to collinear orders' energies, with a classical Monte Carlo", "program": "The DFT code and UppASD 6.0.2", "known_error": "On oxides and fluorides with a U it was mostly too low, and came within a quarter of the measured ordering temperature for 7 of 9 in our first test but only 1 of 11 in a second, where it gave 0.1 to 2 times the measured one, and it was far too high for a ferromagnetic iodide."}, "notes": ["These values belong to the calculated collinear order, which may well not be the real one, and another order would have others.", "The couplings are from the energies of collinear orders, with the relaxed crystal held. 10 runs were made, in cells of up to 20 atoms. The k-meshes have 16 to 64 points.", "The Curie–Weiss temperature is much rougher than an ordering temperature, and can have the wrong sign where couplings compete.", "A coupling's neighbours are the number of such pairs that an atom of its first site has, on average.", "With the same couplings, quantum spins S would have mean-field and Curie–Weiss temperatures (S + 1)/S times as large as these classical ones.", "With a U the couplings and magnons may still be too strong. Classical spins order too low, which can hide that in the temperature.", "The remaining notes are on the crystal's structure and ground state.", "In our tests on five chlorides and bromides, the gap in r²SCAN with a U was up to 1.5 eV too narrow.", "r²SCAN+U+rVV10 can choose the wrong magnetic order, or give one to a crystal that really has none."], "caution": "Some of these results are doubtful; see the notes after them.", "values": {"neel_temperature_K": null, "mean_field_temperature_K": null, "curie_weiss_temperature_K": -37, "model_keeps_the_order": null, "magnon_bandwidth_meV": null, "mean_spins_with_what_they_induce_μB": {"Co": 3.0}, "chief_couplings": [{"pair": "Co–Co", "distance_Å": 2.97, "neighbours": 2, "spins": "opposed", "J_meV": -4.3}, {"pair": "Co–Co", "distance_Å": 7.16, "neighbours": 6, "spins": "67% opposed", "J_meV": -0.16}]}, "measured": ["The measured magnetic order is antiferromagnetic, at low temperature (quoted by Petrenko et al., arXiv:cond-mat/0007161, 2000).", "The measured Néel temperature is 20.8 K, by neutron scattering (quoted by Collins and Petrenko, arXiv:cond-mat/9706153, 1997).", "A real order can be non-collinear, or repeat over a longer distance than any of the few arrangements that are calculated.", "Measured: Curie-Weiss temperature -100 K."], "structure": {"cell": {"a": 7.157, "c": 5.947}, "sites": [["Cs", "2c", "1/3", "2/3", 0.25], ["Co", "2a", 0, 0, 0], ["Cl", "6h", 0.8424, 0.6848, 0.25]], "relaxed_in": "r²SCAN+U+rVV10 (U = 2.3 eV on Co)", "starting_structure": "a measured one from the Crystallography Open Database"}, "ground_state": {"method": "r²SCAN+U+rVV10", "program": "dft", "energy_above_hull_meV_per_atom": 0, "magnetic_order": "antiferromagnetic"}, "notes_on_the_results": {"notes": ["They are fitted to E = −Σ J e·e over pairs of unit vectors, so a positive J favours parallel spins. There are 3 couplings, out to 7.2 Å, which take in those of longer bonds. Of the couplings, 1 is too small to tell from none, and taken as none. The fit misses the energies by 0.18 meV per spin, where those energies span 9.2 meV per spin. So large a misfit could hide weak couplings that matter, so the results are rough.", "All of one atom's couplings add up to: Co +8.92 meV. In such a sum each counts as positive where it favours this order. In the model, parallel spins lie 9.2 meV per spin above this order, with the structure held.", "Cooled in UppASD, the model ends in a spiral or canted state, 0.08 meV per spin below this order. That gain is 1.7% of the cooled state's energy. In that state the Co–Co pairs at 7.16 Å that are parallel in this order have a mean cosine of −0.50, and the Co–Co pairs at 7.16 Å that are opposed in this order have a mean cosine of −0.50. The gain is under twice what the fit misses its own energies by, so it doesn't show which state is really lower.", "In a classical Monte Carlo (UppASD) the cooled state orders at 8.9 K, against 35 K in mean field. Since that state isn't the collinear order that was calculated, neither of its temperatures is given as a value."]}, "run_times": {"this_property": ["r²SCAN+U+rVV10 single point, 9 runs (spin-polarised): from 15 s (10 atoms, 4×4×4 k-mesh) to 36 s (20 atoms, 24 k-points) on 4 vCPUs (AMD EPYC), summing to 4.0 min.", "r²SCAN+U+rVV10 single point (20 atoms, 32 k-points, spin-polarised): 12 s on 16 vCPUs (AMD EPYC).", "UppASD, classical Heisenberg Monte Carlo temperature scan with the model's ground state (4 spins and 16 couplings per cell, supercells of some thousands of spins): 34 s on 16 vCPUs (AMD EPYC).", "Together these used 28 vCPU-minutes."]}}